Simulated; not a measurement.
{"formula": "Fe2Pd(P2O7)2", "space_group": "P2_1/c", "property": "band gap", "method": {"name": "HSE06, without phonons or spin–orbit coupling", "program": "dft", "known_error": "In our tests on 44 magnetic insulators of 3d metals, HSE06 missed the measured gap, mostly an edge of absorption, by 0.7 eV on average, and was usually too wide."}, "notes": ["Whether the gap is direct is judged in the zone of the magnetic cell, which is twice as large as the crystal's primitive cell and folds its bands.", "Excitations within a partly filled d shell can absorb light far below this gap.", "The remaining notes are on the crystal's structure and ground state.", "r²SCAN+U can choose the wrong magnetic order, or give one to a crystal that really has none."], "values": {"band_gap_eV": 3.37, "gap_type": "direct", "least_direct_gap_eV": 3.37, "sizes_of_the_largest_moments_within_atomic_spheres_μB": {"Fe": 4.07}}, "structure": {"cell": {"a": 6.672, "b": 5.213, "c": 17.014, "beta": 110.92}, "sites": [["Fe", "4e", 0.2193, 0.2529, 0.3792], ["Pd", "2a", 0, 0, 0], ["P", "4e", 0.1134, 0.2455, 0.6685], ["P", "4e", 0.4494, 0.2253, 0.5939], ["O", "4e", 0.0185, 0.525, 0.8796], ["O", "4e", 0.0337, -0.0052, 0.1222], ["O", "4e", 0.1347, 0.228, 0.2585], ["O", "4e", 0.2622, 0.21, 0.0106], ["O", "4e", 0.3507, 0.2209, 0.6669], ["O", "4e", 0.3782, 0.5747, 0.3824], ["O", "4e", 0.4744, 0.0441, 0.4114]], "relaxed_in": "r²SCAN+U (U = 2.5 eV on Fe)", "starting_structure": "a guess, made by putting other elements into another crystal's structure, and relaxing or resizing it with learned potentials"}, "ground_state": {"method": "r²SCAN+U", "program": "dft", "energy_above_hull_meV_per_atom": 0, "band_gap_eV": 1.95, "magnetic_order": "antiferromagnetic"}, "run_times": {"this_property": ["HSE06 single point with band energies (84 atoms, 4 k-points, bands at 3 k-points, spin-polarised): 1.9 min on 32 vCPUs (AMD EPYC)."]}}